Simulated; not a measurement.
{"formula": "Ba8PdIn2", "space_group": "C2/m", "property": "magnetic ground state among collinear orders", "method": {"name": "r²SCAN", "program": "dft", "known_error": "On metals with no moment on V to Ni or in an f shell in our tests, it told rightly whether a magnet has a net moment or is an antiferromagnet in 4 of 7, gave moments to 7 of 18 that have no magnetic order, and made weak magnets' moments several times too large. Its competing phases and elements may have used any of our builds. Put on one zero, their energies agreed within 0.13 meV per atom in nine of ten, but about one magnetic run in fifty ended in another state."}, "notes": ["The moments are spins alone, and a site's is that within a sphere whose radius is about 0.4 of its atom's shortest bond.", "A label such as Ba1 counts that element's sites, in the structure's order."], "caution": "Some of these results are doubtful; see the notes after them.", "values": {"magnetic_order": "antiferromagnetic", "kind_of_order_is_decided_in_this_method": true, "net_moment_μB_per_formula_unit": 0.0, "site_moments_μB": {"Ba1": [0.03, -0.03], "Ba2": [0.03, -0.03], "Ba3": [0.05, -0.05], "Ba4": [0.04, -0.04], "In": [0.04, -0.04]}, "list_of_orders": [{"order": "the ground state's order", "energy_meV_per_magnetic_atom": -3.2}, {"order": "parallel spins", "energy_meV_per_magnetic_atom": 0}, {"order": "no moments", "energy_meV_per_magnetic_atom": 6.0}]}, "structure": {"cell": {"a": 21.184, "b": 5.966, "c": 8.112, "beta": 107.53}, "sites": [["Ba", "4i", 0.0956, 0, 0.4148], ["Ba", "4i", 0.1531, 0, 0.9507], ["Ba", "4i", 0.2883, 0, 0.7072], ["Ba", "4i", 0.4723, 0, 0.2022], ["Pd", "2a", 0, 0, 0], ["In", "4i", 0.3172, 0, 0.2935]], "relaxed_in": "r²SCAN", "starting_structure": "a calculated one from the Alexandria database"}, "ground_state": {"method": "r²SCAN", "program": "dft", "energy_above_hull_meV_per_atom": 42}, "notes_on_the_results": {"notes": ["By their coarse meshes of k-points, the list's energies can be several meV off.", "Spins are parallel out to 3.59 Å, and opposed in all of the Ba3–In pairs at 3.73 Å and in 1/3 of the Ba2–In pairs at 3.74 Å. DFT often gives a metal weak moments that the real one lacks, so this one's may not be real.", "This is the lowest state found from seven collinear starts. The list's distances and energies, per Ba or In atom, are from rougher runs with fewer k-points, on the structure relaxed from parallel spins. With the two compared states relaxed and with the full k-points, this state lies 5.2 meV per Ba or In atom below parallel spins. Most of the moment lies outside the spheres of the atoms that count as magnetic, so these energies aren't couplings between those atoms' spins."]}}